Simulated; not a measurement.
{"formula": "Sc2TiSe4", "space_group": "C2/m", "property": "band gap", "method": {"name": "HSE06, without phonons or spin–orbit coupling", "program": "dft", "known_error": "In our tests on 44 magnetic insulators of 3d metals, HSE06 missed the measured gap, mostly an edge of absorption, by 0.7 eV on average, and was usually too wide."}, "notes": ["Whether the gap is direct is judged in the zone of the magnetic cell, which is twice as large as the crystal's primitive cell and folds its bands.", "HSE06 can hold up moments and open a false gap in a compound that is really a metal, as many with one d electron or a mixed valence are.", "The remaining notes are on the crystal's structure and ground state.", "r²SCAN can choose the wrong magnetic order, or give one to a crystal that really has none."], "values": {"band_gap_eV": 1.05, "gap_type": "indirect", "least_direct_gap_eV": 1.46}, "structure": {"cell": {"a": 14.099, "b": 3.819, "c": 6.72, "beta": 118.8}, "sites": [["Sc", "4i", 0.2591, 0, 0.2444], ["Ti", "2a", 0, 0, 0], ["Se", "4i", 0.1195, 0, 0.7948], ["Se", "4i", 0.3711, 0, 0.7128]], "relaxed_in": "r²SCAN", "starting_structure": "a calculated one from the Alexandria database"}, "ground_state": {"method": "r²SCAN", "program": "dft", "energy_above_hull_meV_per_atom": 20, "band_gap_eV": 0.31, "magnetic_order": "antiferromagnetic"}, "run_times": {"this_property": ["HSE06 single point with band energies (14 atoms, 3×3×3 k-mesh, bands at 11 k-points, spin-polarised): 63 s on 16 vCPUs (AMD EPYC)."]}}